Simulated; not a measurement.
{"formula": "C8H10Br2MnN4O2", "space_group": "C2/c", "property": "band gap", "method": {"name": "HSE06, without phonons or spin–orbit coupling", "program": "dft", "known_error": "We have no test on such magnets, and in our tests on 44 magnetic insulators of 3d metals HSE06 missed the measured gap by 0.7 eV on average."}, "notes": ["Excitations within a partly filled d shell can absorb light far below this gap.", "Coordinates of k are in the reciprocal axes of the conventional cell.", "The remaining notes are on the crystal's structure and ground state.", "r²SCAN+rVV10 can choose the wrong magnetic order, or give one to a crystal that really has none."], "structure": {"cell": {"a": 17.732, "b": 8.111, "c": 10.029, "beta": 123.63}, "sites": [["Mn", "4e", 0, 0.2083, 0.25], ["C", "8f", 0.044, 0.0356, 0.0242], ["C", "8f", 0.1607, 0.209, 0.1869], ["C", "8f", 0.1618, 0.0445, 0.9936], ["C", "8f", 0.2051, 0.1594, 0.1155], ["O", "8f", 0.0779, 0.2575, 0.7104], ["N", "8f", 0.0807, 0.0167, 0.4469], ["N", "8f", 0.0805, 0.146, 0.143], ["H", "8f", 0.0742, 0.3382, 0.7781], ["H", "8f", 0.0806, 0.3246, 0.6327], ["H", "8f", 0.1892, 0.2994, 0.2826], ["H", "8f", 0.1924, -0.0006, 0.9324], ["H", "8f", 0.2286, 0.2924, 0.8453], ["Br", "8f", 0.1172, 0.4244, 0.4526]], "relaxed_in": "r²SCAN+rVV10", "starting_structure": "a measured one from the Crystallography Open Database"}, "values": {"band_gap_eV": 2.75, "gap_type": "direct", "valence_top_at": "zone-boundary point k = (1, 0, −0.5)", "conduction_bottom_at": "zone-boundary point k = (1, 0, −0.5)", "least_direct_gap_eV": 2.75}, "ground_state": {"method": "r²SCAN+rVV10", "program": "dft", "energy_above_hull_meV_per_atom": 198, "band_gap_eV": 1.45, "magnetic_order": "antiferromagnetic"}, "notes_on_the_results": {"notes": ["The conduction bands are as low at the zone-boundary point k = (1, 0, 0), to within 0.01 eV."]}, "run_times": {"this_property": ["HSE06 single point with band energies (54 atoms, 16 k-points, bands at 3 k-points, spin-polarised): 1.8 min on 32 vCPUs (AMD EPYC)."]}}